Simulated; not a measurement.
{"property": "capture of carriers at a defect's level", "host": "β-Si₃N₄", "formula": "Si3N4", "space_group": "P6_3/m", "defect": "an interstitial O next to an interstitial O", "symbol": "O_i–O_i", "level": "(0/-1)", "method": "Every value is calculated by DFT, and not measured, in our plane-wave PAW DFT code. Each is under its method's name: the screened hybrid HSE06; DD-r²SCAN, which is r²SCAN with a share of 1/ε∞ = 0.248 of unscreened exact exchange; the middle-range hybrid HISS; or plain r²SCAN, whose gap is too narrow. The cell has 168 sites, on r²SCAN's lattice, with one mean-value k-point and smooth cutoffs centred on 510 eV (HSE06 and HISS) and 540 eV (DD-r²SCAN and r²SCAN). Each charge's start came from a search of many sites, shapes and spins in r²SCAN and HSE06, on an earlier build. HSE06 relaxed those starts. To find two states that a downhill path joins, one charge's structure is then given the other charge and relaxed. Each method relaxed both states at those spins, and followed each along the line through the minima, with closed shells kept unpolarised. Lower electronic states were searched for at both minima's structures, and not at the other points. The points take a looser SCF tolerance than the default, which moved a test's energy by under 0.2 meV. Where the carrier leaves its orbital on the defect, the difference of the two curves is extended as a straight line. Levels have Kumagai and Oba's correction (Phys. Rev. B 89, 195205), and count from that method's own band edges. The ions beyond the cell are added, as a second vibration that a point charge displaces, to the relaxation energies, Huang–Rhys factors, light, barriers and cross-sections. Cross-sections follow Alkauskas, Yan and Van de Walle (Phys. Rev. B 90, 075202), on each method's anharmonic curves. All take HSE06's electron–phonon coupling with the bands within 26 meV of the edge, uncorrected for the cell's charge, and a point charge's Sommerfeld factor at HSE06's harmonic mean mass. That analysis is by our own code. There is no spin–orbit coupling, dispersion term, vibrational entropy or narrowing of the gap by vibrations.", "lab_check": {"result": "This kind missed most of the marks that were set before it was compared with measurements. Only its levels passed. The figures are HSE06's, mostly for Si, Ge and GaN, and no gate oxide or silicon nitride was checked.", "levels": "Passed in HSE06 and DD-r²SCAN, and missed in the other two. 55 of 57 were found, and missed by 0.13 eV on average (10% of the gap), and by up to 0.67. DD-r²SCAN's missed by 0.13, HISS's by 0.18 and r²SCAN's by 0.28. Differences within a host missed by 0.14 eV, which is 90% of their mean size, though those over 0.2 eV had the right sign in 93% of pairs. The only three in oxides (Ga₂O₃ and ZnO) were all about 0.4 eV too shallow (34 to 71% of their depth). HSE06's gaps of GaN and AlN are 8% too narrow, and the other hybrids' 5 to 16% too wide. Oxides' gaps may be further off.", "relaxation_energies": "Missed. 20 were too large by 0.17 eV on average (53% of the measured mean), as an offset and not a factor, and the other hybrids' were larger still. In GaN about 0.07 eV of that comes from how the measured ones are defined. Changes within a host were good to 28%, and those over 0.1 eV had the right sign in 96% of pairs. Ten phonon energies were 37% too low, largely as they leave out the ions beyond the cell.", "light": "Missed. All 16 energies were too low, by 0.45 eV on average (17%; DD-r²SCAN's missed by 12% and HISS's by 11%) and by up to 1.3 in ZnO, though changes over 0.2 eV within a host all had the right sign. Ten widths in GaN were within 11% on average, but their order was unreliable.", "cross_sections": "Missed badly. 30 of 44 got a value. The 16 that release under three times their relaxation energy were off by a median factor of 10, and by up to 10⁵. The other 14 were off by a median factor of about 6,000, and by up to 10¹⁰ or more, nearly all too low, as were all 7 at attractive centres.", "barriers": "Missed. The cross-sections' own had a value for only 11, which missed by 0.02 eV on average, or as much as their size. Of the 16 classical barriers on the curves, 8 were under 0.1 eV, and the rest were 0.12 to 2.3 eV. So a high barrier or a small cross-section here doesn't show that the real capture is slow."}, "known_error": "A random sample, of 69 levels of 25 defects, was repeated in HSE06 in a cell about twice as large, at one k-point. In gaps over 2 eV the levels moved by 0.3% of the gap on average, the relaxation energies by 1.5% of their mean and the barriers by 5% of theirs. In narrower gaps those were 1.3%, 7% and 27%, the last mostly in a few cases. Cross-sections typically moved under twofold, but at worst by over 10⁵ (in Ge). By the later, fuller set of those repeats, about one in nine distances between the minima, and one in seven Huang–Rhys factors, moved by 10% or more. Searching 26 crossings in all coordinates changed their barriers by about 20% of their mean, and lowered 5 by over 0.1 eV. In a small cell, VASP's HSE06 repeated 172 sums of the two relaxation energies to 0.3% of their mean in the wider gaps, and to 0.5% in the narrower. In one more it ended in another electronic state, and was 55% higher. A barrier that rests on an extended curve is rough. Searching 61 defects again, with three times the random moves, found a lower state at 7 of their 183 stable charges (4%).", "definitions": "Q is the mass-weighted distance along the straight line from the higher charge's minimum (x = 0) to the lower's (x = 1). A charge's relaxation energy is its energy at the other's structure above its own minimum. Its phonon energy is from the cell's curvature along Q about that minimum, and its Huang–Rhys factor counts the phonons in its relaxation. A barrier on the curves is the least classical energy at which the two states meet, with the carrier at its band's edge. Tunnelling or a crossing off the line can make a real activation energy far lower, and a repulsive centre's field adds to it. Marcus's is (released − λ)²/4λ, for the mean relaxation energy λ, where the two are within twofold. A capture is inverted if it releases more than the final charge's relaxation energy. Light's energies are vertical ones, between the level and that band's edge. They're given where they lie in the gap and both charges keep the carrier on the defect, and don't show that it glows. A width is at half height, for a Gaussian. It takes one vibration along the line for all those in the cell, and so is narrower than they would give wherever soft and stiff ones both take part. A cross-section is for direct capture by many phonons alone, into one final structure, and is the coefficient over √(3kT/m), with the density-of-states mass. It leaves out capture through excited or hydrogen-like states, other vibrations, Auger capture and light, so a real one can be far larger. The carrier is taken to be in its band, though many oxides trap holes by themselves. A host's atom between the sites, with an empty site beside it, has sometimes just swung aside by about 1 Å, with its bonds whole. A small v is a vacancy.", "band_gap_eV": {"HSE06": 5.77, "DD-r²SCAN": 6.95, "HISS": 6.62, "r²SCAN": 4.99}, "level_above_valence_band_eV": {"HSE06": 1.61, "DD-r²SCAN": 2.16, "HISS": 2.07, "r²SCAN": 1.06}, "distance_between_the_minima_u½Å": {"HSE06": 2.06, "DD-r²SCAN": 2.04, "HISS": 2.02, "r²SCAN": 2.02}, "longest_move_of_an_atom_Å": {"HSE06": 0.28, "DD-r²SCAN": 0.3, "HISS": 0.3, "r²SCAN": 0.27}, "part_of_each_relaxation_energy_from_ions_beyond_the_cell_eV": 0.21, "states": [{"charge": 0, "net_spin_μB": 0, "structure_in_HSE06": "One N lies 0.96 Å from a 4-fold site of Si, with 1 N at 1.25 Å and 1 Si at 1.75 Å. One O lies 0.85 Å from a 3-fold site of N, with 2 Si at 1.62 to 1.71 Å. One O lies between the sites, with 2 Si at 1.58 to 1.80 Å. Of the host's other atoms, these have drawn apart: Si–N from 1.73 to 2.80 Å.", "relaxation_is_a_rough_one_from_an_extended_curve_in": "r²SCAN", "relaxation_energy_eV": {"HSE06": 1.18, "DD-r²SCAN": 1.29, "HISS": 1.35, "r²SCAN": 0.98}, "phonon_energy_meV": {"HSE06": 47, "DD-r²SCAN": 49, "HISS": 49, "r²SCAN": 45}, "Huang_Rhys_factor": {"HSE06": 22.0, "DD-r²SCAN": 24.0, "HISS": 25.0, "r²SCAN": 19.0}}, {"charge": -1, "net_spin_μB": 1, "structure_in_HSE06": "One N lies between the sites, with 1 N at 1.36 Å and 2 Si at 1.71 to 2.15 Å. One O lies 0.99 Å from a 3-fold site of N, with 2 Si at 1.64 to 1.69 Å. One O lies between the sites, with 2 Si at 1.59 to 1.79 Å. Of the host's other atoms, these have drawn apart: Si–N from 1.73 to 2.70 Å.", "relaxation_energy_eV": {"HSE06": 1.16, "DD-r²SCAN": 1.22, "HISS": 1.25, "r²SCAN": 1.07}, "phonon_energy_meV": {"HSE06": 46, "DD-r²SCAN": 48, "HISS": 49, "r²SCAN": 45}, "Huang_Rhys_factor": {"HSE06": 22.0, "DD-r²SCAN": 23.0, "HISS": 23.0, "r²SCAN": 21.0}}], "electron_capture": {"reaction": "O_i–O_i(0) + e⁻ → O_i–O_i(-1)", "centre": "neutral", "energy_released_eV": {"HSE06": 4.16, "DD-r²SCAN": 4.8, "HISS": 4.56, "r²SCAN": 3.93}, "barrier_on_the_curves_eV": {"HSE06": "over 2.5", "DD-r²SCAN": "over 2.5", "HISS": "over 2.5", "r²SCAN": "over 2.5"}, "Marcus's_barrier_eV": {"HSE06": 1.91, "DD-r²SCAN": 2.48, "HISS": 2.04, "r²SCAN": 2.05}, "emitted_light_eV": {"HSE06": 3.0, "DD-r²SCAN": 3.57, "HISS": 3.3, "r²SCAN": 2.86}, "its_width_at_0_K_eV": {"HSE06": 0.6, "DD-r²SCAN": 0.61, "HISS": 0.62, "r²SCAN": 0.58}, "absorbed_light_that_frees_the_carrier_eV": {"HSE06": 5.35, "DD-r²SCAN": 6.09, "HISS": 5.9}, "doubts_on_the_cross_section": "In HSE06 the capture releases over three times its relaxation energy, where one vibration gives far too little, and other routes usually take over.", "direct_multiphonon_cross_section_at_300_K_cm²": {"HSE06": "under 1e-24", "DD-r²SCAN": "under 1e-24", "HISS": "under 1e-24", "r²SCAN": "under 1e-24"}, "in_HSE06": {"coupling_eV_per_u½Å": 0.039, "coupling_taken_at": "O_i–O_i(-1)", "Sommerfeld_factor_at_300_K": 1.0}}, "hole_capture": {"reaction": "O_i–O_i(-1) + h⁺ → O_i–O_i(0)", "centre": "attractive", "energy_released_eV": {"HSE06": 1.61, "DD-r²SCAN": 2.16, "HISS": 2.07, "r²SCAN": 1.06}, "barrier_rests_on_an_extended_curve_in": "HSE06, DD-r²SCAN, HISS and r²SCAN", "barrier_on_the_curves_eV": {"HSE06": 0.05, "r²SCAN": 0.0}, "Marcus's_barrier_eV": {"HSE06": 0.04, "DD-r²SCAN": 0.16, "HISS": 0.11, "r²SCAN": 0.0}, "emitted_light_eV": {"HSE06": 0.42, "DD-r²SCAN": 0.86, "HISS": 0.72}, "its_width_at_0_K_eV": {"DD-r²SCAN": 0.61}, "absorbed_light_that_frees_the_carrier_eV": {"HSE06": 2.76, "DD-r²SCAN": 3.38, "HISS": 3.32, "r²SCAN": 2.13}, "doubts_on_the_cross_section": "A value over 4.2e-14 cm² passes what s-wave scattering allows at 300 K, so it only shows that the capture is very fast.", "direct_multiphonon_cross_section_at_300_K_cm²": {"HSE06": 1.8e-14, "DD-r²SCAN": 1.3e-15, "HISS": 4.4e-15, "r²SCAN": 5e-14}, "its_range_among_the_hybrids_in_decades": 1.1, "in_HSE06": {"coupling_eV_per_u½Å": 0.016, "coupling_taken_at": "O_i–O_i(0)", "Sommerfeld_factor_at_300_K": 21.0, "coefficient_at_300_K_cm³_per_s": 2e-07, "cross_section_cm²": {"150 K": 3e-14, "450 K": 1.4e-14}, "its_activation_energy_near_300_K_eV": -0.02}}, "agreement_between_methods": {"the_level_lies": {"in the gap's lower half": "HSE06, DD-r²SCAN, HISS and r²SCAN"}, "the_lower_barrier_on_the_curves_is": {"the hole's": "HSE06, DD-r²SCAN, HISS and r²SCAN"}, "the_electron's_capture_is": {"inverted": "HSE06, DD-r²SCAN, HISS and r²SCAN"}, "the_hole's_capture_is": {"inverted": "HSE06, DD-r²SCAN, HISS and r²SCAN"}, "range_of_λ_among_the_hybrids_as_percent_of_its_mean": 10}, "atoms_in_HSE06": {"orbital_that_takes_the_carrier": "By Löwdin's projections at x = 0.5 and one k-point, which can make like atoms differ, it has 37% on N2 (mostly p) and 34% on N1 (mostly p), and 2% on the half of the atoms that is furthest from the defect.", "bonds_and_near_distances_that_change_most_Å_from_0_to_-1": ["Si2–N1 2.591 → 2.145", "N1–N2 1.250 → 1.359", "Si4–N2 1.820 → 1.734", "N3–Si2 1.729 → 1.814", "Si5–N2 1.819 → 1.747", "N1–Si1 1.746 → 1.709"], "columns": "atom | place at x = 0, in Å from the defect's middle | move to x = 1, in Å | moments at x = 0 and 1, in μB | Bader charges likewise", "nearest_atoms": ["N1 | -0.71 -1.21 -0.64 | 0.05 0.10 0.26 | -0.18 0.59 | -0.67 -0.98", "O1 | 0.81 -0.29 0.86 | 0.14 0.01 0.08 | -0.03 0.08 | -1.64 -1.63", "O2 | -0.10 1.50 -0.23 | 0.03 -0.03 0.02 | 0.00 0.00 | -1.66 -1.66", "N2 | -0.75 -2.37 -1.09 | -0.01 0.06 0.10 | 0.20 0.11 | -1.13 -1.51", "Si1 | -0.58 0.41 -1.27 | 0.01 -0.05 0.03 | 0.02 0.03 | 3.22 3.21", "Si2 | -0.46 -0.51 1.84 | -0.02 -0.05 -0.15 | 0.01 0.01 | 3.21 3.21", "Si3 | 1.58 1.12 0.29 | 0.03 0.01 0.00 | 0.00 0.00 | 3.23 3.23", "N3 | 0.27 0.07 3.30 | -0.04 -0.01 -0.06 | 0.00 0.00 | -2.40 -2.38", "Si4 | -2.46 -2.98 -1.15 | 0.09 0.07 0.02 | 0.00 0.03 | 3.18 3.19", "N4 | -0.70 -2.22 1.79 | 0.01 -0.05 0.07 | 0.01 0.01 | -2.38 -2.38", "Si5 | 0.81 -3.31 -1.18 | -0.09 0.07 0.04 | -0.01 0.02 | 3.17 3.18", "N5 | 0.71 -4.18 0.29 | 0.03 -0.01 0.01 | 0.00 0.01 | -2.37 -2.39"]}, "curves_in_HSE06": {"columns": "x | Q in u½Å | the cell's energy in eV above its own minimum, of O_i–O_i(0) | of O_i–O_i(-1). Brackets mark a point that the curve leaves out, as one charge's electrons are changing their state there or before it, and a dash one that wasn't obtained.", "points": ["-1.48 | -3.05 | 2.596 | 5.921", "-1.09 | -2.25 | 1.401 | 4.191", "-0.72 | -1.48 | 0.605 | 2.822", "-0.36 | -0.74 | 0.149 | 1.756", "0.00 | 0.00 | 0.000 | 0.952", "0.25 | 0.52 | 0.069 | 0.540", "0.50 | 1.03 | 0.267 | 0.244", "0.75 | 1.55 | 0.578 | 0.063", "1.00 | 2.06 | 0.978 | 0.000", "1.38 | 2.84 | (1.528) | 0.163", "1.71 | 3.52 | – | 0.648", "1.99 | 4.12 | – | 1.464", "2.25 | 4.65 | – | 2.678"]}, "host_crystal": {"primitive_cell_Å": ["0.0000 0.0000 -2.9061", "3.8027 -6.5865 0.0000", "-7.6055 0.0000 0.0000"], "supercell_matrix": [[0, 2, 1], [0, 1, -1], [-4, -1, 0]], "nearest_image_Å": 13.2, "means_over_directions_in_r²SCAN": {"optical_permittivity": 4.02, "static_permittivity": 7.75, "mean_longitudinal_optical_phonon_meV": 130}, "masses_of_one_band_and_valley_in_HSE06": {"electron": {"density_of_states": 0.71, "harmonic_mean": 0.47}, "hole": {"density_of_states": 1.0, "harmonic_mean": 0.96}}}, "notes_on_the_results": {"notes_with_values_in_HSE06_unless_they_name_another_method": ["This O_i–O_i(0) lies 0.35 eV above the lowest that was found at that charge, and so is metastable. The level between the two charges' lowest states is at 1.96 eV from the valence band's edge."]}, "run_times": ["HSE06 relaxation and search for lower electronic states in our DFT code, 4 runs (170 atoms): 17 to 51 s each on one H100.", "HSE06 in our DFT code: both charges' relaxations, the points of both curves, and the searches for lower electronic states (170 atoms): 179 s on one H100.", "HSE06 relaxation of the perfect supercell, and band edges in the primitive cell, in our DFT code (168 atoms): 12 s on one H200.", "HSE06 electron–phonon couplings with the band edges in our DFT code (170 atoms): 139 s on one H100.", "DD-r²SCAN in our DFT code: both charges' relaxations, the points of both curves, and the searches for lower electronic states (170 atoms): 261 s on one H100.", "DD-r²SCAN relaxation of the perfect supercell, and band edges in the primitive cell, in our DFT code (168 atoms): 16 s on one H200.", "HISS in our DFT code: both charges' relaxations, the points of both curves, and the searches for lower electronic states (170 atoms): 221 s on one H100.", "HISS relaxation of the perfect supercell, and band edges in the primitive cell, in our DFT code (168 atoms): 27 s on one H200.", "r²SCAN in our DFT code: both charges' relaxations, the points of both curves, and the searches for lower electronic states (170 atoms): 804 s on 32 vCPUs (Intel Xeon 6975P-C).", "r²SCAN relaxation of the perfect supercell, and band edges in the primitive cell, in our DFT code (168 atoms): 9 s on 32 vCPUs (AMD EPYC)."]}